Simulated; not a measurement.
{"formula": "PbBiO2Cl", "space_group": "Cmcm", "property": "refractive index and optical absorption", "method": {"name": "r²SCAN by independent particles, moved to HSE06's gap, without excitons, local fields, phonons or spin–orbit coupling", "program": "dft", "known_error": "In our tests on 54 crystals with direct gaps over 1.2 eV, it missed the refractive index measured below the gap by 3% on average, while Abbe numbers were about a quarter too high, and absorption near the edge was often only half the measured."}, "notes": ["If p, d or f levels of Pb and Bi form a band edge, spin–orbit coupling mixes them, which can shrink the spread between polarisations.", "The onsets share the error of HSE06's gap. In our tests on ten halides of Tl or Pb, HSE06 without spin–orbit coupling missed the measured gap by 0.3 eV on average, either way.", "In our tests on five halides of Tl or Pb, HSE06's gap with the coupling was 0.4 to 1.0 eV narrower than the measured one.", "The remaining notes are on the crystal's structure and ground state.", "With spin–orbit coupling a gap in r²SCAN is usually too narrow, so it needn't be nearer the real one than the gap without."], "caution": "Some of these results are doubtful; see the notes after them.", "values": {"refractive_index_at_long_wavelengths": 2.26, "electronic_permittivity": 5.11, "refractive_index_at_589_nm": 2.35, "refractive_index_at_589_nm_by_polarisation": {"along a": 2.37, "along b": 2.3, "along c": 2.38}, "birefringence_at_long_wavelengths": 0.085, "birefringence_at_589_nm": 0.084, "abbe_number": 19, "onset_of_direct_absorption_at_1_per_μm_eV": 3.21, "onset_above_band_gap_eV": 0.13, "onset_of_direct_absorption_at_10_per_μm_eV": 4.58, "direct_absorption_at_589_nm_per_μm": 0, "efficiency_of_an_ideal_solar_cell_0.5_μm_thick_by_direct_absorption_percent": 2.5}, "structure": {"cell": {"a": 5.649, "b": 12.501, "c": 5.592}, "sites": [["Pb", "4c", 0, 0.1064, 0.25], ["Bi", "4c", 0, 0.4118, 0.25], ["O", "8e", 0.2634, 0, 0], ["Cl", "4c", 0, 0.7549, 0.25]], "relaxed_in": "r²SCAN", "starting_structure": "a measured one from the Crystallography Open Database"}, "measured": ["The measured optical gap is 2.45 eV, at an unstated temperature, by diffuse reflectance, on a powder, taken here to be of the form with space group Cmcm (Shan et al., Solid State Sciences, 2009).", "A measured optical gap includes the effect of vibrations, which usually narrow it, by as much as 1 eV in the widest gaps. The exciton's binding lowers it too, and only some calculations include that. It can lie above a calculated one where the gap is indirect or forbidden, or where it is read from a Tauc plot, which depends on the kind of transition that is assumed."], "ground_state": {"method": "r²SCAN", "program": "dft", "energy_above_hull_meV_per_atom": 0, "magnetic_order": "none"}, "notes_on_the_results": {"notes": ["Every transition is moved up by 0.51 eV, which makes the least direct gap 3.10 eV, as in HSE06. That is also its band gap, to within 0.02 eV.", "The transition across r²SCAN's least direct gap, at Γ, is allowed: its Kane energy 2|p|²/m is 1.35 eV, as a mean over polarisations (0.00 along a, 4.0 along b and 0.00 along c).", "Some polarisation reaches 1 per μm at 3.11 eV, and at 4.37 eV all of them do, a spread of 1.26 eV. By axis, it is first reached at 4.37 eV along a, 3.11 eV along b and 4.27 eV along c.", "Up to 10 eV, the mean ε₂, smoothed, has peaks of 10 at 6.2 eV, 7.3 at 7.3 eV and 7.6 at 8.0 eV.", "Sunlight (AM1.5G) offers 1.4 mA/cm² above the band gap of 3.08 eV, of which a film 500 nm thick on a mirror, with no reflection at its front, absorbs 1.0. With only the radiative loss of a perfect absorber with that gap, a film's efficiency would be 2.5%.", "Spin–orbit coupling, which is left out, narrows the least direct gap by 0.18 eV, and may move the onsets by as much.", "The remaining notes are on the crystal's structure and ground state.", "Without spin–orbit coupling, a wide gap in r²SCAN of an oxide of Bi is typically within about 10% of the measured edge of absorption."]}, "run_times": {"this_property": ["HSE06 single point with band energies (10 atoms, 48 k-points, bands at 5 k-points): 30 s on 16 vCPUs (Intel Xeon).", "r²SCAN single point with independent-particle optics, 2 runs (10 atoms, 96 k-points): 9 s (1 k-point for the optics, 19 empty bands) and 1.7 min (39 empty bands) on 4 vCPUs (AMD EPYC).", "Together these used 16 vCPU-minutes."]}}